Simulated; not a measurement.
{"formula": "CuAl2AsSe2", "space_group": "I-4m2", "property": "piezoelectric response", "method": {"name": "r²SCAN, from the Berry phases and stresses of strained cells, the Born charges and the vibrations at Γ, at 0 K", "program": "dft", "known_error": "In our tests of r²SCAN on three crystals like wurtzite, d₃₃ was 2 to 20% from the measured one, and a soft crystal's coefficients, or those whose electrons' and atoms' parts largely cancel, can be much further off."}, "notes": ["The coefficients are the independent ones of one domain, in Voigt's notation, with x along a and y in the plane of a and b. e is for a held strain, and d for a free crystal.", "The remaining notes are on the crystal's structure and ground state.", "r²SCAN puts Cu's and Ag's filled d levels too high, so such a compound's gap is typically 0.6 to 1.1 eV too narrow, and can close."], "caution": "Some of these results are doubtful; see the notes after them.", "structure": {"cell": {"a": 3.954, "c": 16.907}, "sites": [["Cu", "2a", 0, 0, 0], ["Al", "4e", 0, 0, 0.3344], ["As", "2c", 0, 0.5, 0.25], ["Se", "4f", 0, 0.5, 0.5819]], "relaxed_in": "r²SCAN", "starting_structure": "a calculated one, made by putting other elements into a structure from the Materials Project or the Crystallography Open Database and relaxing it with the learned potential PET-OMat"}, "values": {"largest_longitudinal_e_C_per_m2": 0.01, "largest_longitudinal_d_pC_per_N": 0.2, "largest_shear_d_pC_per_N": 0.3, "size_of_hydrostatic_d_pC_per_N": 0.0, "largest_longitudinal_g_mV_m_per_N": 1.8, "largest_thickness_coupling_k2_percent": 0.0, "largest_shear_thickness_coupling_k2_percent": 0.0, "largest_clamped_film_e31f_C_per_m2": 0.02, "largest_harvesting_figure_GPa": 0.0, "e_C_per_m2": {"e15": 0.01, "e31": 0.02}, "d_pC_per_N": {"d15": 0.2, "d31": 0.2}, "elastic_constants_GPa": {"C11": 132, "C12": 32.9, "C13": 57.2, "C33": 101, "C44": 44.3, "C66": 22.1}}, "ground_state": {"method": "r²SCAN", "program": "dft", "energy_above_hull_meV_per_atom": 13, "magnetic_order": "none"}, "notes_on_the_results": {"notes": ["The longitudinal e is largest in size along (x, y, z) = (0.82, 0.00, 0.58), at +0.01 C/m². Of that, −0.71 comes from the electrons with the atoms held, and +0.72 from the atoms' shifts.", "A plate's most nearly longitudinal thickness vibration has a coupling k² of under 0.1%, however the plate is cut. A shear thickness vibration's k² is under 0.1% in any cut.", "In a film that its substrate holds in the plane, the transverse coefficient e₃₁,f, which is the charge on its faces for a stretch in the plane, is up to 0.02 C/m² in size, with the film's normal along c. The harvesting figure e₃₁,f²/ε is under 0.1 GPa.", "In size, the largest longitudinal d is 0.2 pC/N, along (x, y, z) = (0.82, 0.00, 0.58). The largest voltage coefficient g of a plate with electrodes on its faces, which is d over the free crystal's permittivity, both along its normal, is 1.8 mV m/N, along (x, y, z) = (0.81, 0.00, 0.58). The largest shear coefficient of any cut is 0.3 pC/N in size, with the field along c, and the shear in the plane normal to the field. The crystal isn't polar, so an equal pressure on all sides gives no polarisation.", "No total e here reaches 0.1 C/m², and two programs' values can differ by 0.02 C/m², so e and the figures that follow from it are rough."]}, "run_times": {"this_property": ["r²SCAN DFPT Γ-point phonons, permittivity and Born charges with their ground state (6 atoms, 243 k-points, further k-points of its own for the field's response): 26 s on 16 vCPUs (AMD EPYC).", "r²SCAN single point with Berry-phase polarisation, 5 runs (6 atoms, 9×9×9 k-mesh): 43 to 90 s each on 4 vCPUs (AMD EPYC), summing to 5.4 min.", "Together these used 29 vCPU-minutes."]}}